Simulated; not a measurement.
{"formula": "AgCu2PS4", "space_group": "Pmn2_1", "property": "doping limits", "method": {"name": "r²SCAN supercells of the charged native defects, at one k-point, corrected for their size, and set against HSE06's band edges", "program": "VASP 6.6.1, with our DFT code for the band edges and the permittivity, and pydefect 0.10.1 for the correction", "known_error": "Where two crystals' limits differed by 0.75 eV or more, the one with the lower value had reached the higher measured carrier density in 26 of 26 p-type pairs, mostly against three oxides, and 36 of 47 n-type ones, and in wide gaps the limits can be too hopeful by 0.7 eV or more."}, "notes": ["The limits are from vacancies of Ag, Cu, P and S; the vacancy of a whole PS₄ ion; interstitial Ag, Cu, P and S; the antisites S on Ag, S on Cu, S on P, Ag on S, Cu on S, P on Ag, P on Cu, Cu on P and P on S. Net charges are in brackets, with any spin. With its electrons paired, each is taken at its usual charges, or, if it has none, at growing charges of both signs, up to one that is too great for it, and beyond 4 only as far as its ions' full charges lead. Unpaired electrons are tried where one of those states has a level for them. A listed state needn't be the defect's stable one anywhere in the gap, and at a high charge may include carriers that the host traps beside it. No molecular ion was calculated as an interstitial. The supercell has 64 atoms, and its images lie 11.6 Å apart. There, at one mean-value k-point, away from Γ, VASP relaxed 104 defect structures with PBEsol, and then, with r²SCAN, each defect's best at each charge that it held. A relaxation stops, often at its first step in the second functional, once it is predicted to gain under 4 meV more in the first or 8 meV in the second, and that gain is counted. One that runs out of steps may have up to 50 meV left. The size correction (after Kumagai and Oba) uses a static permittivity of 9.3 to 9.8 by axis.", "A limit is the Fermi level at which the first of these native defects costs nothing, and says nothing of whether a dopant dissolves or is shallow.", "Aligned by the mean electrostatic potential, HSE06's valence-band top lies 0.68 eV below r²SCAN's, and its conduction-band bottom 0.20 eV above r²SCAN's, whose gap is 1.53 eV with the supercell's settings. HSE06 can make a gap this wide too narrow, and both limits too hopeful. In our tests the limits were up to 0.7 eV too hopeful in main-group oxides and nitrides, and the gaps fell shortest in salts, while those of titanates and a tantalate were about right. The chemical potentials are bounded by the crystal's competing phases, calculated in our DFT code with r²SCAN at 0 K. Any lower form of its own formula is ignored.", "The remaining notes are on the crystal's structure and ground state.", "r²SCAN puts Cu's and Ag's filled d levels too high, so such a compound's gap is typically 0.6 to 1.1 eV too narrow, and can close."], "structure": {"cell": {"a": 7.634, "b": 6.267, "c": 6.176}, "sites": [["Ag", "2a", 0, 0.1481, 0], ["Cu", "4b", 0.2486, 0.3189, 0.501], ["P", "2a", 0, 0.813, 0.5087], ["S", "2a", 0, 0.1344, 0.5936], ["S", "2a", 0, 0.7789, 0.1741], ["S", "4b", 0.2204, 0.6624, 0.6334]], "relaxed_in": "r²SCAN", "starting_structure": "a calculated one from the Materials Project"}, "values": {"host_band_gap_eV": 2.42, "p_type_limit_above_valence_band_eV": -0.95, "n_type_limit_below_conduction_band_eV": 1.46, "growth_for_these_limits": "the best for each doping", "are_only_lower_bounds": true}, "ground_state": {"method": "r²SCAN", "program": "our DFT code", "energy_above_hull_meV_per_atom": 0, "magnetic_order": "none"}, "notes_on_the_results": {"notes": ["p-type limit: −0.95 eV, counted from the valence-band top into the gap, and so inside the band. Only with the Fermi level there would interstitial Cu (+) and S on Ag (+) cost nothing. This is in the growth that favours p-type doping most, with chemical potentials, counted from the elements at 0 K, of −0.41 eV for Ag, −0.69 eV for Cu, −0.65 eV for P and −0.06 eV for S, in equilibrium with solid Ag₃PS₄ from the Materials Project and solid CuPS₃ from the Materials Project.", "In that growth, with the Fermi level at the valence-band top, the formation energies, in the order in which the donors would pin it, are 0.95 eV for interstitial Cu (+), 0.95 eV for S on Ag (+), 0.97 eV for interstitial Ag (+), 3.30 eV for interstitial P (3+), 2.32 eV for P on Cu (2+), 1.25 eV for Ag on S (+), 1.26 eV for S on Cu (+), 2.77 eV for interstitial P (2+, spin 1/2), 4.19 eV for the PS₄ vacancy (3+), 3.16 eV for P on Ag (2+), 1.83 eV for S on P (+), 1.94 eV for Cu on S (+) and 2.21 eV for P on Cu (+, spin 1/2). Where a defect costs more at a greater charge, by these energies it never takes that charge with the Fermi level in the gap. Interstitial Cu (+) has 3 S at 2.23 to 2.49 Å, 2 Cu at 2.51 to 2.66 Å and 1 Ag at 2.66 Å.", "n-type limit: 1.46 eV, counted from the conduction-band bottom into the gap. With the Fermi level there, the Cu vacancy (−) costs nothing. This is in the growth that favours n-type doping most, with chemical potentials, counted from the elements at 0 K, of 0.00 eV for Ag, −0.27 eV for Cu, −0.67 eV for P and −0.37 eV for S, in equilibrium with elemental Ag, solid Cu₃PS₄ from the Materials Project and solid Ag₂S from the Materials Project.", "In that growth, with the Fermi level at the conduction-band bottom, the formation energies, in the order in which the acceptors would pin it, are −1.46 eV for the Cu vacancy (−), −1.38 eV for the Ag vacancy (−), −1.05 eV for Cu on P (3−, spin 1/2), −0.50 eV for Cu on P (4−), 0.02 eV for P on S (−), 0.30 eV for the S vacancy (2−), 0.72 eV for the P vacancy (4−, spin 1/2), 0.74 eV for Cu on S (3−), 1.03 eV for Cu on S (4−, spin 1/2), 1.44 eV for the P vacancy (5−), 1.34 eV for Ag on S (3−), 1.83 eV for Ag on S (4−, spin 1/2), 1.09 eV for Cu on S (2−, spin 1/2), 1.37 eV for interstitial S (2−), 1.53 eV for Ag on S (2−, spin 1/2), 0.88 eV for the S vacancy (−, spin 1/2), 1.55 eV for Cu on S (−), 1.56 eV for Ag on S (−) and 2.02 eV for interstitial S (−, spin 1/2). Where a defect costs more at a greater charge, by these energies it never takes that charge with the Fermi level in the gap. Around the Cu vacancy (−), its 4 nearest S (at first 2.28 to 2.31 Å away) move about 0.05 Å inwards.", "The S vacancy (2+), the S vacancy (+), interstitial P (5+), interstitial P (4+), S on Ag (3+), S on Ag (2+), S on Cu (3+), S on Cu (2+), Ag on S (3+), Ag on S (2+), Cu on S (3+), Cu on S (2+), P on Ag (4+), P on Ag (+), P on Ag (3+), P on Cu (4+) and P on Cu (3+) are left out, since each doesn't hold that charge here, and takes electrons from the valence band or from distant atoms. Whether a defect holds a charge was tested only in PBEsol or r²SCAN, so a state that is left out might be held with the Fermi level between r²SCAN's band edge and HSE06's. The p-type limit lies beyond r²SCAN's own band edge, so such a state could pin the Fermi level sooner. Ag on Cu and Cu on Ag weren't calculated, being neutral at the ions' usual charges. But such an added ion may take another charge, so a limit may be too hopeful. A hole or an electron in a wide orbital that is made of a band's own states is taken to move with that band's edge from r²SCAN to HSE06. The formation energies above include that change, which is 1.37 eV for P on Ag (2+). Far inside a band, a charge state that wasn't calculated can form first. So may one that the defect doesn't hold at the band's edge. Such a limit can therefore be too hopeful, by up to about 1 eV."]}, "run_times": {"this_property": ["Our DFT code, r²SCAN single point (16 atoms, 36 k-points): 14 s on 4 vCPUs (AMD EPYC).", "Our DFT code, HSE06 single point with band energies (16 atoms, 36 k-points, bands at 4 k-points): 96 s on 16 vCPUs (AMD EPYC).", "Our DFT code, r²SCAN single point with band energies (16 atoms, 64 k-points, bands at 4 k-points): 18 s on 4 vCPUs (AMD EPYC).", "Our DFT code, r²SCAN DFPT Γ-point phonons, permittivity and Born charges with their ground state (16 atoms, 54 k-points, 54-point k-mesh for the density and further k-points of its own for the field's response): 81 s on 16 vCPUs (AMD EPYC).", "pydefect, finite-size charge corrections, 136 runs: 1 to 4 s each on 4 vCPUs, summing to 4.7 min.", "Its runs, timed or not, include those on the perfect crystal, and any on an element, but not those behind its hull of competing phases."]}}